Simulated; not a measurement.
{"formula": "FeAsP", "space_group": "P2/m", "property": "electric field gradients and quadrupole couplings", "method": {"name": "r²SCAN", "program": "dft", "known_error": "In our tests on 74 crystals, 83 quadrupole couplings of various elements lay typically 10% from the measured ones, and within 25% four times in five, though small ones can be far off."}, "notes": ["The gradients are for atoms at rest. Vzz is the tensor's principal value of largest size. A coupling is the size of eQVzz/h, for the isotope's tabulated quadrupole moment Q (Stone, IAEA, INDC(NDS)-0833, 2021). A site's number counts its element's sites in the structure's order.", "The remaining notes are on the crystal's structure and ground state.", "r²SCAN puts the magnetic metals Cr, Fe and Co too low in energy beside many of their compounds, so one that has been made can seem unstable, most of all where that element is among its competing phases."], "caution": "Some of these results are doubtful; see the notes after them.", "structure": {"cell": {"a": 5.091, "b": 2.802, "c": 5.808, "beta": 91.38}, "sites": [["Fe", "1a", 0, 0, 0], ["Fe", "1h", 0.5, 0.5, 0.5], ["As", "2m", 0.1786, 0, 0.6386], ["P", "2n", 0.3274, 0.5, 0.1301]], "relaxed_in": "r²SCAN", "starting_structure": "a calculated one from the Open Quantum Materials Database"}, "values": {"sites": {"Fe1": {"Vzz_1e21_V_per_m2": -11.5, "asymmetry": 0.93}, "Fe2": {"Vzz_1e21_V_per_m2": 9.91, "asymmetry": 0.81}, "As": {"Vzz_1e21_V_per_m2": -19.3, "asymmetry": 0.6, "Vzz_axis": "at 15° to its shortest bond (to Fe)", "isotope": "75As", "quadrupole_coupling_size_MHz": 145, "highest_NQR_line_MHz": 77.0}, "P": {"Vzz_1e21_V_per_m2": -8.11, "asymmetry": 0.55}}}, "ground_state": {"method": "r²SCAN", "program": "dft", "energy_above_hull_meV_per_atom": 62, "magnetic_order": "none"}, "notes_on_the_results": {"notes": ["By Löwdin's projections, As's p orbital along the axis of Vzz holds 1.32 electrons, and the two across it 1.05 each on average. These counts move charge from anions to cations, so they compare only between sites with like neighbours, and to about 0.03 electron. In our tests such counts followed large changes of a gradient, but not always those of about 10%.", "Where the asymmetry is near 1, Vzz's sign and axis say little.", "The remaining notes are on the crystal's structure and ground state.", "Another structure of this formula, one from Alexandria in space group Pmn2_1, lies 31 meV per atom below the crystal.", "In r²SCAN, a gap as narrow as this crystal's is often half the real one, or less."]}, "run_times": {"this_property": ["r²SCAN single point with electric field gradients (6 atoms, 448 k-points): 18 s on 4 vCPUs (Intel Xeon).", "r²SCAN single point (6 atoms, 448 k-points): 32 s on 4 vCPUs (Intel Xeon).", "Together these used 3.3 vCPU-minutes."]}}